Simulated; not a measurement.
{"formula": "CaMg2Se3", "space_group": "Immm", "property": "phonon spectrum", "method": {"name": "harmonic phonons by finite displacements in r²SCAN", "program": "The DFT code for the forces and phonopy 4.13 for the interpolation, with our own scripts for the force constants and sums", "known_error": "In our tests of r²SCAN on insulators without moments, the highest optical frequency at Γ, without any longitudinal shift, was typically 1.3% from the measured one (91 crystals) and the entropy at 298 K 1.2% (62), with nine in ten within about 6 and 4%, but one soft polar mode was 30% too low."}, "notes": ["The force constants are from frozen waves at 12 distinct wavevectors, on a superlattice that is at least 13 Å across.", "The LO–TO splitting is from Born charges and ε∞ found by perturbation theory with r²SCAN.", "The optical frequencies at Γ are without the shift of the longitudinal modes.", "The sums over the modes are given whether or not the crystal survives to each temperature, and leave out anharmonicity and thermal expansion.", "An instability between the calculated wavevectors could be missed, as could a weak one to a uniform strain.", "The Debye temperature is that of a Debye spectrum with the same mean frequency, and can lie far from the usual one, which rests on the sound waves.", "The dispersion's lines are in the reciprocal axes of the conventional cell, and run from Γ up to the wave that doubles the primitive cell. A point with * is interpolated, which is least sure for the lowest branches, and can make a real mode imaginary. At ζ = 0 the longitudinal modes have their shift for that direction.", "Wavevectors q are in the reciprocal axes of the conventional cell.", "The remaining notes are on the crystal's structure and ground state.", "The gap in r²SCAN is typically 20 to 30% too narrow, by our tests."], "structure": {"cell": {"a": 3.962, "b": 5.699, "c": 11.921}, "sites": [["Ca", "2a", 0, 0, 0], ["Mg", "4i", 0, 0, 0.333], ["Se", "2d", 0.5, 0, 0.5], ["Se", "4j", 0.5, 0, 0.1786]], "relaxed_in": "r²SCAN", "starting_structure": "a calculated one from the Alexandria database"}, "values": {"has_imaginary_modes": false, "highest_frequency_cm-1": 309, "optical_frequencies_at_gamma_cm-1": [86, 101, 119, 119, 120, 140, 142, 161, 165, 191, 197, 198, 220, 245, 245], "highest_longitudinal_frequency_at_gamma_cm-1": 304, "frequencies_at_zone_boundary_cm-1": {"q = (0, 0, 1)": [63, 72, 75, 84, 85, 90, 113, 124, 127, 128, 141, 162, 196, 200, 202, 245, 271, 298], "q = (0, 1/2, 1/2)": [75, 75, 84, 87, 102, 105, 119, 144, 156, 170, 173, 176, 190, 198, 202, 254, 258, 305], "q = (1/2, 0, 1/2)": [82, 86, 98, 101, 106, 120, 122, 126, 129, 133, 155, 171, 198, 207, 215, 232, 243, 250], "q = (1/2, 1/2, 0)": [86, 97, 101, 121, 126, 126, 129, 155, 155, 169, 170, 173, 199, 199, 214, 226, 230, 303]}, "dispersion_cm-1": {"(ζ, 0, 0)": {"ζ = 0": [0, 0, 0, 95, 101, 119, 119, 120, 140, 142, 161, 166, 191, 198, 220, 245, 245, 304], "ζ = 1/4*": [56, 63, 99, 100, 104, 121, 122, 130, 131, 134, 136, 177, 204, 208, 211, 213, 246, 300], "ζ = 1/2": [83, 95, 100, 101, 103, 107, 120, 122, 139, 141, 151, 170, 196, 211, 214, 219, 243, 262], "ζ = 3/4*": [72, 79, 81, 83, 102, 117, 121, 123, 134, 150, 153, 184, 196, 205, 218, 228, 234, 244], "ζ = 1": [63, 72, 75, 84, 85, 90, 113, 124, 127, 128, 141, 162, 196, 200, 202, 245, 271, 298]}, "(0, ζ, 0)": {"ζ = 0": [0, 0, 0, 86, 111, 119, 120, 140, 142, 161, 165, 191, 197, 198, 203, 220, 245, 294], "ζ = 1/4*": [40, 41, 70, 84, 113, 117, 131, 132, 149, 157, 165, 193, 197, 198, 199, 243, 268, 280], "ζ = 1/2": [67, 69, 77, 87, 106, 109, 134, 143, 152, 165, 170, 184, 195, 200, 200, 228, 277, 302], "ζ = 3/4*": [68, 73, 82, 83, 97, 98, 130, 133, 136, 145, 159, 163, 196, 200, 201, 224, 280, 307], "ζ = 1": [63, 72, 75, 84, 85, 90, 113, 124, 127, 128, 141, 162, 196, 200, 202, 245, 271, 298]}, "(0, 0, ζ)": {"ζ = 0": [0, 0, 0, 86, 101, 119, 119, 120, 142, 149, 161, 165, 191, 197, 219, 245, 245, 303], "ζ = 1/4*": [21, 21, 38, 86, 99, 115, 117, 121, 137, 142, 163, 166, 189, 200, 217, 245, 249, 303], "ζ = 1/2": [40, 41, 72, 85, 95, 106, 115, 115, 123, 141, 158, 166, 190, 202, 211, 245, 259, 302], "ζ = 3/4*": [56, 58, 84, 86, 94, 96, 103, 114, 123, 141, 146, 163, 193, 203, 203, 245, 268, 300], "ζ = 1": [63, 72, 75, 84, 85, 90, 113, 124, 127, 128, 141, 162, 196, 200, 202, 245, 271, 298]}}, "density_of_states": {"bin_width_cm-1": 20, "percent_of_modes": [0, 0, 1, 5, 12, 13, 15, 11, 6, 8, 13, 5, 4, 3, 3, 1]}, "mean_frequency_cm-1": 158, "mean_frequency_by_element_cm-1": {"Ca": 190, "Mg": 183, "Se": 130}, "debye_temperature_of_the_mean_frequency_K": 302, "widest_gap_cm-1": 0, "zero_point_energy_meV_per_atom": 29.3, "vibrational_free_energy_meV_per_atom": {"50 K": 29, "100 K": 25, "200 K": 6, "298 K": -25, "600 K": -162, "1000 K": -403}, "vibrational_entropy_J_per_K_mol_atoms": {"50 K": 3.2, "100 K": 11.5, "200 K": 25.2, "298 K": 34.4, "600 K": 51.3, "1000 K": 64.0}, "isochoric_heat_capacity_J_per_K_mol_atoms": {"50 K": 7.5, "100 K": 16.5, "200 K": 22.2, "298 K": 23.6, "600 K": 24.6, "1000 K": 24.8}, "isochoric_specific_heat_at_298_K_J_per_g_K": 0.436, "mean_on_site_force_constant_N_per_m": {"Ca": 94, "Mg": 53, "Se": 89}, "rms_displacement_along_one_axis_at_298_K_Å": {"Ca": 0.095, "Mg": 0.116, "Se": 0.093}, "rms_displacement_along_one_axis_at_0_K_Å": {"Ca": 0.051, "Mg": 0.065, "Se": 0.043}, "rms_displacement_by_axis_at_298_K_Å": {"Ca": {"a": 0.095, "b": 0.09, "c": 0.099}, "Mg": {"a": 0.108, "b": 0.132, "c": 0.107}, "Se": {"a": 0.092, "b": 0.096, "c": 0.09}}}, "ground_state": {"method": "r²SCAN", "program": "dft", "energy_above_hull_meV_per_atom": 38, "magnetic_order": "none"}, "notes_on_the_results": {"notes": ["The zone's boundary is listed only where a wave doubles the cell. The softest mode there has 92% of its kinetic energy on Se, and moves the atoms mostly along a. Se moves furthest.", "The spectrum has no gap wider than 6 cm⁻¹."]}, "run_times": {"this_property": ["r²SCAN single point, 32 runs: from 10 s (6 atoms, 128 k-points) to 30 s (12 atoms, 64 k-points) on 4 vCPUs (AMD EPYC), summing to 13 min.", "r²SCAN single point, 31 runs (24 atoms, 32 k-points): 14 to 21 s each on 16 vCPUs (AMD EPYC), summing to 8.4 min.", "r²SCAN DFPT permittivity and Born charges with their ground state (6 atoms, 120 k-points, further k-points of its own for the field's response): 17 s on 16 vCPUs (AMD EPYC).", "phonopy, phonon spectrum and thermal properties from given force constants (6 atoms): 3 s on 4 vCPUs (AMD EPYC).", "phonopy, phonon density of states from given force constants (6 atoms): 3 s on 4 vCPUs (AMD EPYC).", "phonopy, phonon dispersion from given force constants (6 atoms): 2 s on 4 vCPUs (AMD EPYC).", "Together these used 3.2 vCPU-hours."]}}